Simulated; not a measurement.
{"formula": "RbMgCrF6", "space_group": "Imma", "property": "relaxed structure and formation energy", "method": {"name": "r²SCAN+U (U = 1 eV on Cr)", "program": "dft", "known_error": "On oxides and halides with a U in our tests, it missed measured formation enthalpies by 0.03 eV per atom and volumes by 1% on average. Its competing phases and elements may have used any of our builds. Put on one zero, their energies agreed within 0.13 meV per atom in nine of ten, but about one magnetic run in fifty ended in another state."}, "notes": ["A learned potential took the relaxation's first steps, and DFT finished it. No distortion of lower symmetry was looked for, except any that an order of spins or orbitals brings, so the crystal may be unstable against one.", "The hull is built from a list of measured and predicted phases of these elements, in the same method. Most of those were relaxed by a learned potential and then loosely by DFT, which in a few left the potential's cell as it was.", "The energies of the metals with a U, and of O₂, F₂ and Cl₂, each have a shift that is fitted to measured formation enthalpies.", "In our tests on fluorides of Cr and Co, the method favoured the metal's higher valence by about 0.2 eV per metal atom, which bears on the energy above the hull.", "A label such as F1 counts that element's sites, in the structure's order.", "The formation energy is relative to bcc Rb, hcp Mg, Cr's fitted energy and F₂'s fitted energy.", "Our list of phases has no other structure of this formula, so none was compared.", "The relaxed crystal is itself among the listed phases, one from the Materials Project.", "In our tests on five chlorides and bromides, the gap in r²SCAN with a U was up to 1.5 eV too narrow. We have tested no fluoride, whose gap may be several eV too narrow.", "r²SCAN+U can choose the wrong magnetic order, or give one to a crystal that really has none."], "caution": "Some of these results are doubtful; see the notes after them.", "values": {"formation_energy_eV_per_atom": -3.365, "energy_above_hull_meV_per_atom": 0, "band_gap_eV": 3.36, "gap_is_direct": false, "least_direct_gap_eV": 3.39, "density_g_per_cm3": 3.44, "volume_Å3_per_atom": 14.77, "magnetic_order": "ferromagnetic", "kind_of_order_is_decided_in_this_method": false, "net_moment_μB_per_formula_unit": 3.0, "dimensions_of_bonding": 3, "is_polar": false, "nearest_neighbours_Å": {"Cr–F": 1.89, "Mg–F": 1.94, "Rb–F": 2.91}, "neighbours": {"Rb": "14 F at 2.91 to 3.69 Å [4 more F at 3.81 Å]", "Mg": "6 F (2 at 1.94 and 4 at 1.99 Å) [MgF₆ octahedron]", "Cr": "6 F (4 at 1.89 and 2 at 1.93 Å) [CrF₆ octahedron]", "F1": "2 Mg at 1.94 Å (136° apart) and 1 Rb at 2.91 Å", "F2": "2 Cr at 1.93 Å (139° apart) and 1 Rb at 3.38 Å", "F3": "1 Cr at 1.89 Å, 1 Mg at 1.99 Å and 2 Rb at 3.11 and 3.52 Å"}, "shortest_distances_of_other_pairs_Å": {"Mg–Mg": 3.59, "Cr–Cr": 3.61, "Mg–Cr": 3.61}, "lowest_mixture_of_other_formulas": [{"formula": "MgF2", "space_group": "P4_2/mnm", "share_of_atoms": 0.333, "formation_energy_eV_per_atom": -3.849, "structure_is_from": "the Materials Project"}, {"formula": "Rb2Cr5F17", "space_group": "Cmcm", "share_of_atoms": 0.333, "formation_energy_eV_per_atom": -3.085}, {"formula": "Rb2CrF5", "space_group": "Pnma", "share_of_atoms": 0.333, "formation_energy_eV_per_atom": -3.13, "structure_is_from": "the Materials Project"}], "energy_above_that_mixture_meV_per_atom": -11}, "structure": {"cell": {"a": 7.179, "b": 7.221, "c": 10.258}, "sites": [["Rb", "4e", 0, 0.25, 0.6044], ["Mg", "4c", 0.25, 0.25, 0.25], ["Cr", "4a", 0, 0, 0], ["F", "4e", 0, 0.25, 0.3206], ["F", "4e", 0, 0.25, 0.9337], ["F", "16j", 0.1912, 0.0515, 0.122]], "relaxed_in": "r²SCAN+U (U = 1 eV on Cr)", "before_relaxation": {"source": "a calculated one from the Alexandria database", "space_group": "Imma", "cell": {"a": 7.293, "b": 7.365, "c": 10.434}, "sites": [["Rb", "4e", 0, 0.25, 0.6053], ["Mg", "4c", 0.25, 0.25, 0.25], ["Cr", "4a", 0, 0, 0], ["F", "4e", 0, 0.25, 0.32], ["F", "4e", 0, 0.25, 0.933], ["F", "16j", 0.1918, 0.0517, 0.1223]]}}, "notes_on_the_results": {"notes": ["The lowest orders that were compared lie within 1 meV per magnetic atom of each other, so in this method the crystal would order only below about 10 K, if at all, unless other pairs of spins couple more strongly.", "Through its 6 F, Mg shares corners with 2 Mg (Mg–F–Mg 136°) and 4 Cr. Through its 6 F, Cr shares corners with 4 Mg and 2 Cr (Cr–F–Cr 139°). That count leaves out Rb.", "The magnetic order is undecided, since the lowest states are too close to rank with confidence.", "Occupations of the d shells' natural orbitals, out of 1 for each spin, with U = 1 eV on Cr: Cr, majority 0.97 × 3, 0.25, 0.23 and minority 0.21, 0.19, 0.09 × 2, 0.08.", "The band gap is indirect, from the zone-boundary point k = (0, 0, 1) to Γ. Both edges of the gap belong to the majority spin. The least direct gap within one spin lies at Γ. Here k is in the reciprocal axes of the conventional cell."]}, "run_times": {"relaxation_and_ground_state": ["The learned potential PET-OMat, first guess at the structure, which DFT may not use (18 atoms): 10 s on 4 vCPUs (AMD EPYC).", "r²SCAN+U single point, 6 runs (18 atoms): from 11 s (48 k-points, light settings) to 24 s (48 k-points, spin-polarised, light settings) on 4 vCPUs (Intel Xeon), summing to 2.0 min.", "r²SCAN+U single point, 11 runs (spin-polarised): from 12 s (36 atoms, 24 k-points, light settings) to 66 s (36 atoms, 108 k-points) on 16 vCPUs (Intel Xeon), summing to 4.5 min.", "r²SCAN+U relaxation (18 atoms, 48 k-points, spin-polarised, 5 steps): 10 s on 16 vCPUs (Intel Xeon).", "r²SCAN+U single point with band energies, 2 runs (18 atoms, 6×6×6 k-mesh, spin-polarised): 18 s (bands at 17 k-points) and 30 s (bands at 63 k-points) on 16 vCPUs (Intel Xeon).", "Together these used 97 vCPU-minutes."]}}